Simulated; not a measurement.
{"formula": "KHgAs", "space_group": "P6_3/mmc", "property": "Seebeck coefficient against doping and temperature", "of": {"carriers": "holes"}, "method": {"name": "Boltzmann equation at a constant relaxation time, on HSE06's bands with spin–orbit coupling, as our own script fitted them to its levels and r²SCAN's", "program": "The DFT code and BoltzTraP2 26.3.1", "known_error": "In our tests on five undoped semimetals at 300 K, it had the wrong sign in two, and missed the measured coefficients by 8 to 79 μV/K, while it gave another, Fe₂VAl, a false gap of about 1 eV. In later tests with the DFT code on ScAs and WSi₂, whose bands overlap by over 1 eV, it had the right signs, and missed their small coefficients by up to 7 μV/K. In our tests on 16 doped crystals with gaps under 1 eV in r²SCAN, it missed 66 measured coefficients by 20 μV/K in the median, and nine in ten by under 70."}, "notes": ["BoltzTraP2 interpolated the bands from 152 k-points that symmetry leaves distinct, and misses further points near the edges by about 2 meV.", "The undoped values hang on the gap, and the coefficient above all on the assumption that electrons and holes have the same relaxation time.", "Each mass is that of one parabolic band with as many holes and the same conductivity or Seebeck coefficient. Those are of the holes alone, and count the undoped crystal's own among them.", "While one sign of carrier conducts, the coefficient depends on how the relaxation time changes with energy, and not on its length. The second set of values has scattering in proportion to the density of states, which in doped crystals missed measurements by more, nearly always falling short, and sometimes had the wrong sign.", "The highest power factor is sought among the dopings of 10¹⁷ to 10²¹ per cm³ that give the coefficient the carriers' own sign, and leave the Fermi level within 0.5 eV of the gap.", "Doping only moves the Fermi level in the static crystal's bands, which is crude at 10²¹ per cm³. Phonon drag and polarons are left out, and whether the crystal can be so doped or so heated isn't calculated."], "caution": "Some of these results are doubtful; see the notes after them.", "structure": {"cell": {"a": 4.54, "c": 9.733}, "sites": [["K", "2a", 0, 0, 0], ["Hg", "2c", "1/3", "2/3", 0.25], ["As", "2d", "1/3", "2/3", 0.75]], "relaxed_in": "r²SCAN+rVV10", "starting_structure": "a measured one from the Crystallography Open Database"}, "values": {"net_doping_per_cm3": [1e+18, 1e+19, 1e+20, 1e+21], "seebeck_coefficient_microvolt_per_K": {"300 K": [186, 330, 139, 21], "600 K": [-99, 44, 190, 48], "900 K": [-96, -63, 160, 75]}, "seebeck_coefficient_with_scattering_by_density_of_states_microvolt_per_K": {"300 K": [-306, 224, 138, 23], "600 K": [-186, -196, 95, 43], "900 K": [-148, -155, -73, 61]}, "seebeck_coefficient_by_axis_microvolt_per_K": {"a": {"300 K": [186, 330, 139, 22], "600 K": [-99, 44, 190, 48], "900 K": [-97, -63, 160, 75]}, "c": {"300 K": [210, 312, 121, -66], "600 K": [-43, 78, 154, -67], "900 K": [-5, 18, 131, 2]}}, "conductivity_over_relaxation_time_1e18_per_ohm_m_s": {"300 K": [0.15, 0.85, 7.7, 44], "600 K": [1.9, 1.7, 6.5, 44], "900 K": [5.4, 4.9, 6.8, 43]}, "conductivity_over_relaxation_time_by_axis_1e18_per_ohm_m_s": {"a": {"300 K": [0.23, 1.3, 11, 66], "600 K": [2.9, 2.6, 9.7, 65], "900 K": [8.0, 7.4, 10, 64]}, "c": {"300 K": [0.0049, 0.028, 0.23, 0.24], "600 K": [0.046, 0.043, 0.17, 0.29], "900 K": [0.089, 0.087, 0.14, 0.31]}}, "undoped_seebeck_coefficient_microvolt_per_K": {"300 K": -145, "600 K": -111, "900 K": -99}, "undoped_seebeck_coefficient_with_scattering_by_density_of_states_microvolt_per_K": {"300 K": -311, "600 K": -183, "900 K": -147}, "undoped_seebeck_coefficient_by_axis_microvolt_per_K": {"a": {"300 K": -146, "600 K": -111, "900 K": -100}, "c": {"300 K": -111, "600 K": -54, "900 K": -8}}, "undoped_conductivity_over_relaxation_time_1e18_per_ohm_m_s": {"300 K": 0.17, "600 K": 2.0, "900 K": 5.4}, "undoped_conductivity_over_relaxation_time_by_axis_1e18_per_ohm_m_s": {"a": {"300 K": 0.25, "600 K": 3.0, "900 K": 8.1}, "c": {"300 K": 0.005, "600 K": 0.047, "900 K": 0.09}}, "undoped_carriers_of_each_sign_per_cm3": {"300 K": 4.6e+17, "600 K": 6.3e+18, "900 K": 1.9e+19}, "fermi_level_below_the_valence_band_top_eV": {"300 K": [-0.1, -0.05, 0.03, 0.26], "600 K": [-0.16, -0.12, -0.01, 0.26], "900 K": [-0.19, -0.17, -0.05, 0.26]}, "conductivity_mass_in_electron_masses": {"300 K": [0.33, 0.34, 0.37, 0.64], "600 K": [0.41, 0.42, 0.44, 0.65], "900 K": [0.48, 0.48, 0.5, 0.65]}, "seebeck_mass_in_electron_masses": {"300 K": [1.4, 1.4, 1.2, 0.71], "600 K": [1.1, 1.1, 1.0, 0.8], "900 K": [1.0, 1.0, 0.97, 0.86]}, "highest_power_factor_over_relaxation_time_1e10_W_per_m_K2_s": {"300 K": 16, "600 K": 25, "900 K": 33}, "doping_at_that_power_factor_per_cm3": {"300 K": 6e+19, "600 K": 2e+20, "900 K": 3e+20}, "seebeck_coefficient_at_that_power_factor_microvolt_per_K": {"300 K": 182, "600 K": 161, "900 K": 136}, "gap_of_these_bands_eV": 0.18}, "ground_state": {"method": "r²SCAN+rVV10", "program": "dft", "energy_above_hull_meV_per_atom": 0, "magnetic_order": "none"}, "notes_on_the_results": {"notes": ["The bands are r²SCAN's, corrected by a fit to HSE06's own levels at 54 k-points. Near the edges the fit misses a point that is left out of it by about 14 meV, on average.", "The bands have a gap of 0.18 eV, against a gap of 0.03 eV in r²SCAN with spin–orbit coupling.", "Within 0.3 eV of their top, the valence bands have maxima at a point near k = (0.03, 0.03, 0.06) (6 valleys). Here k is in the reciprocal axes of the conventional cell. Near the valence band's top the fit misses one of HSE06's own levels by 51 meV, so a valley there may be only the fit's, and the holes' masses and coefficients may be well off. Valleys with a barrier of under 15 meV between them count as one.", "If the real crystal has a gap, even HSE06 may leave it too narrow or closed, since the structure was relaxed without one, which can move the bonds that set it.", "The undoped crystal's own electrons and holes change the coefficient by 10 μV/K or more up to 10¹⁸ per cm³ at 300 K, up to 10²⁰ at 600 K and up to 10²⁰ at 900 K, and the second set's often at heavier doping and lower temperature too. Those values, of which some even have their sign reversed, hang on the gap, and on giving electrons and holes the same relaxation time.", "The values without an axis are for grains of all orientations side by side. It can conduct under 5% as well along c as it does at best, so the coefficient there is of little use, and a few carriers of the other sign can set it.", "The remaining notes are on the crystal's structure and ground state.", "Learned potentials relaxed some other structures of this formula and put them higher, and DFT didn't calculate them, so one may still be lower.", "The ground state's bands, in r²SCAN+rVV10, touch or overlap only slightly, and that functional can close a real gap.", "Spin–orbit coupling takes the ground state's density of states at the Fermi level from 0.03 to 0.01 per eV per atom."]}, "run_times": {"this_property": ["r²SCAN single point, 3 runs (6 atoms): from 4 s (256 k-points) to 11 s (605 k-points) on 4 vCPUs (AMD EPYC), summing to 20 s.", "r²SCAN single point with band energies, 3 runs (6 atoms, 324 k-points): from 9 s (bands at 20 k-points) to 12 s (bands at 129 k-points) on 4 vCPUs (AMD EPYC), summing to 31 s.", "r²SCAN single point with band energies (6 atoms, 324 k-points, bands at 361 k-points): 12 s on 16 vCPUs (AMD EPYC).", "r²SCAN+SOC single point with band energies, 6 runs (6 atoms, 405 k-points): from 10 s (bands at 21 k-points) to 15 s (bands at 66 k-points) on 16 vCPUs (AMD EPYC), summing to 68 s.", "Gaussian-process model of a hybrid's correction to the bands, 4 runs: 1 s each on 4 vCPUs (Intel Xeon), summing to 4 s.", "HSE06+SOC single point with band energies, 3 runs (6 atoms, 32 k-points, light settings): from 82 s (bands at 14 k-points) to 1.9 min (bands at 18 k-points) on 16 vCPUs (AMD EPYC), summing to 5.1 min.", "BoltzTraP2, band interpolation and Boltzmann transport (6 atoms, 7 bands, 152 irreducible k-points): 9 s on 4 vCPUs (Intel Xeon).", "BoltzTraP2, band interpolation and search for valleys (6 atoms, 7 bands, 152 irreducible k-points): 7 s on 4 vCPUs (Intel Xeon).", "Together these used 1.8 vCPU-hours."]}}